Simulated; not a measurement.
{"formula": "Sr4As2O", "space_group": "I4/mmm", "property": "point defect", "of": {"defect": "interstitial As"}, "method": {"name": "r²SCAN+rVV10 supercell at one k-point, searched from several starting structures in PBEsol, relaxed in VASP, given its energies by single points in our DFT code, corrected for its size, and set against HSE06's band edges", "program": "VASP 6.6.1 for the supercells' structures, with our DFT code for their energies, our DFT code for the band edges and the permittivity, and pydefect 0.10.1 for the correction", "known_error": "This sort of defect wasn't checked systematically, but donors' levels deeper than 0.1 eV were 0.4 eV from measured ones on average, and anion vacancies' 0.6 eV, and localised holes were up to 0.8 eV too deep; formation energies were 0.5 eV off for Schottky and Frenkel pairs, nearly all in halides, and a like calculation of neutral oxygen vacancies was 0.8 eV off. All those tests but the oxygen vacancies' had VASP's energies for the supercells, and not our DFT code's. The cells weren't relaxed again in our DFT code, which would usually change the energies only slightly. A capture's relaxation and emission peak are more sensitive to that."}, "notes": ["Charges from +3 to −3 were calculated, in a supercell of 56 atoms whose images lie 9.7 Å apart. There, at one mean-value k-point, away from Γ, VASP relaxed 34 defect structures with PBEsol, and then, with r²SCAN+rVV10, the best at each charge that the defect held. A relaxation stops, often at its first step in the second functional, once it is predicted to gain under 4 meV more in the first or 8 meV in the second, and that gain is counted. One that runs out of steps may have up to 50 meV left. The size correction (after Kumagai and Oba) uses a static permittivity of 25 to 44 by axis.", "O₂ is taken as no richer than at 1000 K and 1 bar, and all else is at 0 K.", "The remaining notes are on the crystal's structure and ground state.", "The gap in r²SCAN+rVV10 is typically 20 to 30% too narrow, by our tests."], "caution": "Some of these results are doubtful; see the notes after them.", "values": {"host_band_gap_eV": 1.83, "stable_charges": null, "transition_levels": [{"charges": "+1/0", "above_valence_band_eV": null, "below_conduction_band_eV": null}, {"charges": "0/-1", "above_valence_band_eV": 0.58, "below_conduction_band_eV": 1.25, "kind": "hole localised at the defect"}], "formation_energy_with_fermi_level_at_valence_band_top_eV": {"+1": 1.2, "0": 1.35, "-1": 1.94, "-2": 4.32}, "formation_energy_with_fermi_level_in_mid_gap_eV": 1.02, "growth_for_these_energies": {"favours_the_defect": "most", "chemical_potentials_from_elements_at_0_K_eV": {"As": -0.69}, "in_equilibrium_with": ["solid SrO from the Materials Project", "solid SrAs from the Materials Project"]}, "opposite_growth": {"chemical_potentials_from_elements_at_0_K_eV": {"As": -3.54}, "in_equilibrium_with": ["elemental Sr", "solid SrO from the Materials Project"], "adds_to_formation_energy_eV": 2.85}, "unpaired_electrons": {"+1": 0, "0": 1, "-1": 0}, "capture_of_a_carrier": {"charge_before": 0, "captures": "electron", "zero_phonon_line_eV": 1.25, "relaxation_energy_eV": 0.45, "mean_phonon_energy_meV": 29, "huang_rhys_factor": 15.7, "classical_barrier_to_nonradiative_capture_eV": 0.36, "emission_peak_if_radiative_eV": 0.8, "emission_width_at_300_K_eV": 0.38}}, "structure": {"cell": {"a": 4.827, "c": 16.284}, "sites": [["Sr", "4c", 0, 0.5, 0], ["Sr", "4e", 0, 0, 0.1731], ["As", "4e", 0, 0, 0.364], ["O", "2a", 0, 0, 0]], "relaxed_in": "r²SCAN+rVV10", "starting_structure": "a calculated one from the Materials Project"}, "ground_state": {"method": "r²SCAN+rVV10", "program": "our DFT code", "energy_above_hull_meV_per_atom": 0, "magnetic_order": "none"}, "notes_on_the_results": {"notes": ["Aligned by the mean electrostatic potential, HSE06's valence-band top lies 0.24 eV below r²SCAN+rVV10's, and its conduction-band bottom 0.10 eV above r²SCAN+rVV10's, whose gap is 1.49 eV with the supercell's settings. Unless it is said below, a deep level stays put while those edges move, so its depth changes by that edge's shift.", "The formation energies and levels are from single points in our DFT code with r²SCAN+rVV10, at the same k-point, on the structures that VASP relaxed: the perfect cell's and the defect's at charges of +3, +2, +1, 0, −1, −2 and −3, and also as the trapped hole distorts it. The elements' energies are our DFT code's too, as the chemical potentials are. The structures, the spins, the orbitals that decide which states count and the relaxation that follows a capture are VASP's. So are r²SCAN's own gap and band edges above.", "The level (+1/0) isn't settled, since if the localised hole comes out too deep, it comes out too near the valence band. The crossing (+1/−1) doesn't depend on that, and lies 0.37 eV above the valence-band top. At the level (0/−1) the hole is localised on and around one As (one with 1 As neighbour). Its energy is taken from the orbital that it empties, in the distorted cell with that orbital filled, since r²SCAN would spread it out, and moves with the valence-band top from r²SCAN to HSE06.", "At a charge of −1, it has 1 As at 2.44 Å and 3 Sr at 2.97 Å, and one As atom has moved 1.2 Å away from it. At a charge of +1, it has 2 As at 2.61 Å and 2 Sr at 2.88 to 3.01 Å, and one Sr atom has moved 1.0 Å away from it. At a charge of 0 the defect has the localised hole. 33% of its orbital is on one As, with 32% on another As nearby. The first As's bond to As, of 2.44 Å, shortens by 0.08 Å. Farther out, one O at 6.01 Å moves most, by 0.20 Å inwards.", "From its element at 0 K, whatever else that would form, it costs 0.69 eV less.", "At a charge of 0 the defect can capture an electron from the conduction-band bottom, which frees 1.25 eV. The atoms then move, by 3.0 amu^½ Å in mass-weighted distance, and give 0.45 eV to phonons, so the emission peaks at 0.80 eV. Of that relaxation, 0.16 eV is the correction for the cell's size, mostly for the ions' polarisation beyond it. The motion and its forces are only those within the cell. By the forces that set off that motion, the phonons' mean energy is 29 meV, and so the Huang–Rhys factor is 16. That makes the band 0.27 eV wide at half its height in the cold, and 0.38 eV at 300 K. The two states' parabolas cross 0.36 eV up, which is the classical barrier to capture without light. Any error in HSE06's gap passes into these energies. Stiff modes rule the phonons' mean energy, so the Huang–Rhys factor is a lower bound. In our tests in GaN, this method's emission peaks were 0.15 to 0.9 eV too low.", "These further numbers aren't settled. A state at a charge of +3 isn't counted, since this method can't put a further, loosely held hole on the same footing as the trapped first one. If it is counted, then by r²SCAN+rVV10's own states, at +3, +2, +1, 0, −1, −2 and −3, without the trapped one, (+3/+1) lies 0.32 eV above the valence-band top.", "A separate search, for the crystal's doping limits, found this defect lower, with a formation energy at the valence-band top of 0.56 eV at a charge of +3 and 0.91 eV at +2 (for a charged state, that is VASP's energy plus the two codes' difference in this study). So which charges are stable isn't settled, nor is any level or energy that this undercuts.", "These numbers aren't settled, and are only for information. The charges that came out stable are +1, 0 and −1. Counted from the valence-band top, the runs put the level (+1/0) at 0.15 eV.", "With the Fermi level at the valence-band top, the formation energy is 7.09 eV at a charge of −3. By these runs that charge is never stable, and in a larger cell the defect may not keep it.", "At a charge of −2, where it isn't stable, the last carriers may be the band's own, which only so small a cell holds near the defect. The charge 0 is stable by only 0.22 eV, which is within this method's error, so it may not be stable at all. Only its likeliest places were calculated, so a lower one may have been missed. Only the nearest neighbours are listed, so longer bonds may be left out."]}, "run_times": {"this_property": ["Our DFT code, r²SCAN single point, 2 runs (7 atoms): 6 s (75 k-points) and 7 s (243 k-points) on 4 vCPUs (AMD EPYC).", "Our DFT code, r²SCAN single point with band energies, 2 runs (7 atoms, 75 k-points): 6 s (bands at 6 k-points) and 13 s (bands at 39 k-points) on 4 vCPUs (AMD EPYC).", "Our DFT code, HSE06 single point with band energies (7 atoms, 75 k-points, bands at 1 k-point): 24 s on 16 vCPUs (AMD EPYC).", "Our DFT code, r²SCAN single point with band energies (7 atoms, 147 k-points, bands at 4 k-points): 8 s on 4 vCPUs (AMD EPYC).", "Our DFT code, r²SCAN DFPT Γ-point phonons, permittivity and Born charges with their ground state (7 atoms, 72 k-points, further k-points of its own for the field's response): 18 s on 16 vCPUs (AMD EPYC).", "Our DFT code, r²SCAN DFPT Γ-point phonons with their ground state (7 atoms, 392 k-points): 32 s on 16 vCPUs (AMD EPYC).", "pydefect, finite-size charge corrections, 47 runs: 2 to 5 s each on 4 vCPUs (AMD EPYC), summing to 2.1 min.", "Our DFT code, r²SCAN+rVV10 single point, 9 runs (1 k-point): from 33 s (56 atoms) to 3.8 min (57 atoms, spin-polarised, charged cell) on 4 vCPUs (Intel Xeon), summing to 16 min.", "Our DFT code, r²SCAN+rVV10 single point with band energies, 2 runs (7 atoms, 147 k-points): 18 s (bands at 18 k-points) and 19 s (bands at 4 k-points) on 4 vCPUs (Intel Xeon).", "Its runs, timed or not, include those on the perfect crystal, and any on an element, but not those behind its hull of competing phases."]}}